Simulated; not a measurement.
{"formula": "Ti3AlC2", "space_group": "P6_3/mmc", "property": "relaxed structure and ground state", "method": {"name": "r²SCAN0", "program": "dft", "in_general": "The crystal is relaxed with density functional theory in a plane-wave PAW code, using r²SCAN0, a hybrid of r²SCAN with a quarter of exact exchange, with spin. DFT starts from a learned potential's guess (PET-MAD or PET-OMat) where that lies near the starting structure, and from the starting structure too where the guess goes far. A few collinear magnetic orders are tried wherever a moment survives, and the relaxation keeps the starting symmetry unless such an order lowers it. All this is at 0 K, for perfectly ordered crystals, without zero-point energy, spin–orbit coupling, a Hubbard U or long-range dispersion forces. Here r²SCAN relaxes each crystal first and searches its magnetic orders. r²SCAN0 then relaxes it again on a coarser k-mesh, and its energy is corrected to the usual mesh by the change that r²SCAN shows between the two. In HSE06, where we tested it, that leaves an error of about 2 meV per atom in an insulator, and up to 20 in a metal. Where both functionals give a crystal no moments and a gap of over 0.15 eV, and r²SCAN shows that the coarser mesh displaces its structure, that is corrected in the same way."}, "notes": ["r²SCAN0 began from r²SCAN's result, and ran on a coarser k-mesh. Its energy is corrected to the usual mesh by the change that r²SCAN shows between the two, which in a metal leaves it uncertain by 5 to 20 meV per atom."], "values": {"volume_Å3_per_atom": 12.43, "density_g_per_cm3": 4.33, "formation_energy_eV_per_atom": -0.933, "band_gap_eV": 0.0, "magnetic_order": "none"}, "structure": {"cell": {"a": 3.051, "c": 18.505}, "sites": [["Ti", "2a", 0, 0, 0], ["Ti", "4f", "1/3", "2/3", 0.1273], ["Al", "2b", 0, 0, 0.25], ["C", "4f", "1/3", "2/3", 0.5696]], "relaxed_in": "r²SCAN0", "starting_structure": "a calculated one from the Materials Project", "before_relaxation": {"space_group": "P6_3/mmc", "cell": {"a": 3.072, "c": 18.624}, "sites": [["Ti", "2a", 0, 0, 0], ["Ti", "4f", "1/3", "2/3", 0.1274], ["Al", "2b", 0, 0, 0.25], ["C", "4f", "1/3", "2/3", 0.5695]]}}, "notes_on_the_results": {"notes": ["Relaxed Ti₃AlC₂: space group P6_3/mmc, 12 atoms in the primitive cell, 12.43 Å³ per atom, 4.33 g/cm³", "Neighbours: Ti1 has 6 C at 2.18 Å and 12 Ti (6 at 2.94 and 6 at 3.05 Å) [TiC₆ octahedron]. Ti2 has 3 C at 2.06 Å, 3 Al at 2.87 Å and 9 Ti (3 at 2.94 and 6 at 3.05 Å). Al has 6 Ti at 2.87 Å and 6 Al at 3.05 Å [anticuboctahedron]. C has 6 Ti (3 at 2.06 and 3 at 2.18 Å) [CTi₆ octahedron, angles 88 to 96°].", "Formation energy: −0.933 eV per atom, from ω-Ti (space group P6/mmm, ferrimagnetic in the lowest state that our search found in r²SCAN0, unlike the real metal; r²SCAN0 puts this form 99 meV per atom lower than hcp Ti), fcc Al (space group Fm-3m) and graphite (space group P6_3/mmc).", "Magnetism: no moments. No lower state with moments came from a search in r²SCAN, or from a start with high spins in r²SCAN0.", "r²SCAN had relaxed the crystal to 12.67 Å³ per atom.", "Band gap (r²SCAN0): none, so it is a metal."]}, "run_times": {"this_calculation": ["r²SCAN single point, 7 runs (12 atoms): from 4 s (128 k-points) to 47 s (128 k-points, spin-polarised) on 4 vCPUs, summing to 1.8 min.", "r²SCAN relaxation (12 atoms, 288 k-points, 6 steps): 18 s on 16 vCPUs (Intel Xeon).", "r²SCAN0 single point, 3 runs (12 atoms, 128 k-points): from 62 s to 3.0 min (spin-polarised) on 16 vCPUs, summing to 6.4 min.", "r²SCAN0 relaxation (12 atoms, 128 k-points, 7 steps): 6.9 min on 16 vCPUs (AMD EPYC).", "Together these used 3.7 vCPU-hours."]}}